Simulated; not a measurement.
{"formula": "La3Ag4Al2", "space_group": "C2/m", "property": "optical response and colour of a metal", "method": {"name": "r²SCAN", "program": "dft", "known_error": "In our tests on 21 metals, its reflectance near 633 nm missed the measured one by 4 percentage points in the median, but by 19 to 28 in copper, TiN and AuAl₂, and in an earlier test by 38 in VN."}, "notes": ["The spectrum is that of independent particles, without local fields or spin–orbit coupling. The free electrons' damping isn't calculated, but taken as 0.1 eV. The transitions between bands are smeared by 0.1 eV, and their lifetimes, which would smooth peaks and dips, are left out.", "A reflectance is a flat surface's at normal incidence, and the colour is that of its mirror reflection in daylight. They and ε are means over polarisations. The film is free-standing and has that mean ε, and the sunlight is AM1.5G. The sphere is far smaller than the wavelength, and a value for a range is a mean over photon energy.", "r²SCAN puts the filled d bands of Ag too high, so any transitions from them begin too low, in a true metal by some tenths of an eV. r²SCAN misplaces the f levels of La, so the transitions from or to them are unreliable.", "The lowest plasmon is taken as the first energy at which ε₁ rises through zero with an ε₂ under 2, or under 5 if that zero is sharp. The strongest peak of energy loss can lie far higher. Over 8 eV ε₁ often grazes zero, so the plasmon can be many eV wide, and another zero could have counted. Its energy hasn't been tested against measurement."], "structure": {"cell": {"a": 11.262, "b": 4.725, "c": 9.038, "beta": 113.63}, "sites": [["La", "2a", 0, 0, 0], ["La", "4i", 0.3554, 0, 0.3186], ["Ag", "4i", 0.0936, 0, 0.4142], ["Ag", "4i", 0.2821, 0, 0.9354], ["Al", "4i", 0.3526, 0, 0.685]], "relaxed_in": "r²SCAN", "starting_structure": "a calculated one from the Alexandria database"}, "values": {"unscreened_plasma_energy_of_free_electrons_eV": 3.22, "least_unscreened_plasma_energy_over_polarisations_eV": 2.67, "polarisation_of_plasmon_and_onset": "in the direction in which the crystal conducts best", "lowest_plasmon_eV": 11.52, "interband_onset_eV": null, "reflectance_percent": {"450 nm": 50, "550 nm": 56, "633 nm": 61, "650 nm": 62}, "permittivity_at_633_nm": {"ε1": -7.8, "ε2": 13}, "interband_ε2": {"0.5 eV": 73, "0.75 eV": 54, "1 eV": 39, "1.25 eV": 29, "1.5 eV": 22, "2 eV": 13, "3 eV": 6.8, "5 eV": 6.6}, "plasmonic_quality_−ε1/ε2_at_633_nm": 0.58, "colour_CIELAB": {"L*": 80, "a*": 0, "b*": 6, "C*": 6}, "sunlight_absorbed_by_an_opaque_piece_percent": 38, "daylight_through_a_10_nm_film_percent": 35, "width_of_hyperbolic_range_eV": 0.0, "absorption_of_a_small_sphere_in_water_um2_per_um3": {"400 to 700 nm": 27, "700 to 1350 nm": 5.5}, "mean_interband_ε2_from_800_to_2500_nm": 41}, "ground_state": {"method": "r²SCAN", "program": "dft", "energy_above_hull_meV_per_atom": 40, "magnetic_order": "none"}, "notes_on_the_results": {"notes": ["The free electrons' plasma energy is 3.22 eV (3.5 along b, 3.4 at 17° from c and 2.7 at 40° from a). The plasmon is given for light polarised in the direction in which the crystal conducts best. That polarisation's ε₁ first rises through zero at 3.38 eV, but with an ε₂ of 5.9 that is too damped to count as a plasmon. The lowest zero that is sharp, or has little loss, is the plasmon at 11.52 eV.", "For light polarised in the direction in which the crystal conducts best, the ε₂ of the transitions between bands is already over 1 at 0.3 eV, the lowest energy that is looked at, so no onset is given. A clear window, in which it stays under 1 just above the plasmon, is looked for only where the plasmon lies under 5 eV.", "At 633 nm, by axis, ε is −11 + 14i at 55° from a, −6.5 + 13i at 31° from c and −5.4 + 13i along b. Depending on the polarisation, the reflectance runs from 57 to 68%, a contrast of 11 points.", "The absorption of a small sphere of it in water has no strong, clear peak between 0.5 and 5 eV, but rises to 67 μm² per μm³ by 5 eV. The sphere's plasmon needs ε₁ near −3.5 and a small ε₂.", "From 3.38 eV to 5.09 eV, ε₁ is negative for one polarisation and positive for another, and that is the widest of several such stretches. But to count as hyperbolic it has to be larger in size than ε₂ in both, and no such range is 0.05 eV wide. Within that stretch it comes nearest at 4.14 eV, where ε is −1.6 + 6.7i at 45° from a and 1.7 + 7.0i along b."]}, "run_times": {"this_property": ["r²SCAN single point with independent-particle optics (9 atoms, 288 k-points, 157 bands, k·p interpolation between the k-points): 2.4 min on 4 vCPUs (AMD EPYC)."]}}